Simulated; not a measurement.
{"formula": "Sc4RuCu2In", "space_group": "R-3m", "property": "plasma frequency and Fermi velocity", "method": {"name": "r²SCAN", "program": "The DFT code and BoltzTraP2 26.3.1", "known_error": "In our tests on 28 metals, its plasma frequencies missed the measured ones by 13% in the median and were mostly too high, most of all in the magnets Fe and FeSn, at 1.7 and 2.6 times the measured."}, "notes": ["BoltzTraP2 interpolated the bands from 1030 irreducible k-points. The sums over the Fermi surface are at 300 K, without spin–orbit coupling. The plasma frequency is Drude's, unscreened. All electrons are taken to have one mean free path λ, which isn't calculated. Correlations that make electrons heavier are left out."], "values": {"plasma_frequency_eV": 3.98, "rms_fermi_velocity_1e5_m_per_s": 4.43, "resistivity_times_mean_free_path_1e-16_ohm_m2": 14.4, "lowest_plasma_frequency_eV": 3.41, "highest_plasma_frequency_eV": 4.24, "resistivity_times_mean_free_path_along_best_axis_1e-16_ohm_m2": 12.7, "resistivity_times_mean_free_path_along_worst_axis_1e-16_ohm_m2": 20.0}, "structure": {"cell": {"a": 4.68, "c": 22.999}, "sites": [["Sc", "6c", 0, 0, 0.1151], ["Sc", "6c", 0, 0, 0.3679], ["Ru", "3a", 0, 0, 0], ["Cu", "6c", 0, 0, 0.2465], ["In", "3b", 0, 0, 0.5]], "relaxed_in": "r²SCAN", "starting_structure": "a calculated one from the Alexandria database"}, "ground_state": {"method": "r²SCAN", "program": "dft", "energy_above_hull_meV_per_atom": 30, "magnetic_order": "none"}, "notes_on_the_results": {"notes": ["The plasma frequency is 4.24 eV in the ab plane and 3.41 along c, with a root mean square of 3.98. On their own k-mesh, these sums have 0.56 states per eV and atom at the Fermi level.", "The resistivity times λ is 12.7 × 10⁻¹⁶ Ω m² in the ab plane and 20.0 along c, with a harmonic mean of 14.4."]}, "run_times": {"this_property": ["r²SCAN single point with band energies, 2 runs (8 atoms, 338 k-points): 14 s (bands at 58 k-points) and 20 s (bands at 144 k-points) on 4 vCPUs (AMD EPYC).", "r²SCAN single point with band energies, 5 runs (8 atoms, 338 k-points): from 11 s (bands at 396 k-points) to 28 s (bands at 1,030 k-points) on 16 vCPUs (AMD EPYC), summing to 87 s.", "BoltzTraP2, band interpolation and Boltzmann transport, 4 runs (8 atoms, 5 bands): from 3 s (144 irreducible k-points) to 8 s (1,030 irreducible k-points) on 4 vCPUs (AMD EPYC), summing to 19 s.", "Together these used 27 vCPU-minutes."]}}